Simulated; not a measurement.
{"subject": "The resistance of narrow polycrystalline lines, built up from calculated scattering by phonons, walls and grain boundaries", "material": "NiSi2", "structure_type": "fluorite", "space_group": "Fm-3m (225)", "assumed_line": "The line is assumed, and isn't taken from a real process. It fills a rectangular trench twice as deep as it's wide, at 295 K. Any liner covers both sides and the floor, and carries no current. The conductor is pure and fully ordered. Its grains are randomly oriented, each fills the whole section, and they meet on flat boundaries at right angles to the line. Unless stated, a grain is as long as the conductor is wide, and all four walls scatter every electron diffusely. What liner a conductor really needs isn't calculated.", "method": {"phonons": "Plane-wave PAW DFT, in r²SCAN, PBEsol and LAK (the meta-GGA of Lebeda, Aschebrock and Kümmel), of which the first is the main method. Each functional that has a value relaxed the perfect crystal at 0 K, without spin–orbit coupling, and the linearised Boltzmann equation was solved with its harmonic phonons and their couplings. That leaves out thermal expansion, anharmonicity, point defects, and scattering by other electrons or by spins. The program warns that its PAW datasets aren't fitted to LAK, but in five crystals ones made in the run, with relaxed cores, changed that bulk resistivity by under 0.3%.", "walls": "The section was then solved on the bulk's Fermi surface in the relaxation-time approximation, with each state's transport time from the nearest patch of that solution. Resistivities are averaged over 192 orientations, as for long grains in series. Surface states, confinement and changes of width along the line are left out, so a conductor under 5 nm wide gets no value.", "boundaries": "A boundary's specific resistance is from its Landauer transmission at 300 K in the same functional, less the perfect crystals' ballistic resistance, on a structure that r²SCAN relaxed at its own lattice from learned potentials' proposals. The mean is over clean, asymmetric, high-angle boundaries, drawn at random from those that fit a small cell. So it has no twin, low-angle boundary or impurity, unlike a real line's. The search may have missed a boundary's lowest form. All methods share a conductor's boundaries, so their agreement leaves out that sample's error.", "sum": "That mean, divided by the grains' length, is added to the single crystals' resistivity, by Matthiessen's rule. The resistance is that sum divided by the conductor's area inside any liner. Nothing is fitted to a measurement. In a test of that rule, free electrons with four metals' paths were traced through planes of the same transmission in a 12 nm trench. The lines came out about 3 to 13% over the sum if the planes passed all angles alike, most of all copper's, and 8 to 13% under it if they were smooth thin barriers, which reflect more at grazing angles.", "runs": "The table of runs leaves out the boundaries', the faces' and any other conductor's."}, "lab_checks": {"whole_lines": "No whole line was compared with a measurement. Its parts' methods were, on some conductors, and their errors carry over, not necessarily alike in each conductor.", "bulk": "This method missed its lab check. At room temperature the main method differed from the measured phonon-limited resistivities of 10 compounds by a factor of 1.6 on average (7 too low). Studies of one compound can differ by 70%. It differed from 16 less certain values, most of which include defects' resistance, by a factor of 1.9 on average (15 too low).", "diffuse_walls": "This model passed its lab check on elemental metals' films. With diffuse faces the main method differed from 16 measured rises in resistivity of thin single-crystal films, of 6 elemental metals and nearly all from one laboratory, by 39% on average (12 too low), where our limit for passing is 50%, and gave about half of the one magnet's. It differed from 12 less certain values by a factor of 1.5 on average. An earlier study of this model missed a stricter limit on more films. Lines are unchecked. No compound has a firm check.", "elements'_general_boundaries": "This method missed its lab check. As a share of what measured polycrystals show for each boundary crossed, which is itself uncertain by up to twofold, the median resistance of three to five clean general boundaries was about 110% in Al, 30% in Cu and 30% in Ni. Against less certain measurements it was about 110% in Ag, 50% in Au and 90% in Mo. In Zn the search gave too few boundaries to compare. Earlier studies by this method missed too, as real boundaries in bulk metals resisted more than the calculated ones.", "elements'_coincidence_boundaries": "This method missed its lab check. As a share of what measured polycrystals show for each boundary crossed, which is itself uncertain by up to twofold, the median resistance of clean coincidence boundaries was about 90% in Al, 20% in Cu and 20% in Ni. Against less certain measurements it was about 50% in Au and 80% in Mo. Aluminium's coherent twin resisted 9 times as much as in its one measurement, in each of two programs. Earlier studies by this method missed too, as real boundaries in bulk metals resisted more than the calculated ones.", "compounds'_boundaries": "We found no usable measurement of the resistance of a boundary or fault in such a compound. On elemental metals' clean boundaries this method missed its lab check, as in earlier studies, since real polycrystals resisted up to several times as much."}, "our_tests": "In r²SCAN, this crystal's films and square lines of 5 to 20 nm on the Cartesian axes differ by up to 0.3% between the relaxation-time approximation and a fuller solution.", "doubts": ["Some of these results are doubtful; see the notes after them."], "calculated_inputs": {"r²SCAN": {"bulk_resistivity_averaged_over_directions_uOhm_cm": 11.4, "bulk's_current_weighted_mean_free_path_nm": 14.3, "boundaries_calculated": 12, "their_mean_specific_resistance_fOhm_m2": 3.76, "its_standard_error_percent": 3.9, "their_least_and_most_fOhm_m2": [2.84, 4.71]}, "PBEsol": {"bulk_resistivity_averaged_over_directions_uOhm_cm": 10.8, "bulk's_current_weighted_mean_free_path_nm": 13.7, "boundaries_calculated": 12, "their_mean_specific_resistance_fOhm_m2": 3.1, "its_standard_error_percent": 3.8, "their_least_and_most_fOhm_m2": [2.39, 3.91]}, "LAK": {"bulk_resistivity_averaged_over_directions_uOhm_cm": 13.4, "bulk's_current_weighted_mean_free_path_nm": 12.5, "boundaries_calculated": 12, "their_mean_specific_resistance_fOhm_m2": 4.21, "its_standard_error_percent": 3.9, "their_least_and_most_fOhm_m2": [3.17, 5.25]}}, "trench_widths_nm": [6, 8, 10, 12, 15, 20, 30, 50], "resistivity_with_no_liner_in_r²SCAN_by_width_uOhm_cm": {"phonons": 11.4, "walls": [18.0, 13.5, 10.8, 8.95, 7.12, 5.28, 3.45, 2.01], "boundaries": [62.6, 47.0, 37.6, 31.3, 25.0, 18.8, 12.5, 7.51], "whole": [92.0, 71.9, 59.8, 51.7, 43.6, 35.5, 27.4, 21.0]}, "resistance_by_width_Ohm_per_um": {"with no liner": {"r²SCAN": [12800, 5610, 2990, 1790, 969, 444, 152, 41.9], "PBEsol": [11000, 4850, 2590, 1560, 846, 390, 135, 37.8], "LAK": [14200, 6240, 3330, 2000, 1080, 498, 172, 47.8]}, "with a 0.5 nm liner": {"r²SCAN": [18600, 7370, 3690, 2130, 1110, 489, 162, 43.4], "PBEsol": [16000, 6350, 3190, 1850, 966, 429, 144, 39.1], "LAK": [20700, 8190, 4110, 2380, 1240, 549, 183, 49.4]}, "with a 1 nm liner": {"r²SCAN": [null, 10100, 4680, 2580, 1280, 542, 173, 44.9], "PBEsol": [null, 8660, 4040, 2230, 1110, 475, 153, 40.4], "LAK": [null, 11200, 5210, 2870, 1430, 608, 195, 51.2]}, "with a 2 nm liner": {"r²SCAN": [null, null, 8320, 4010, 1770, 678, 197, 48.2], "PBEsol": [null, null, 7150, 3460, 1540, 592, 175, 43.4], "LAK": [null, null, 9260, 4470, 1980, 760, 223, 55.0]}}, "in_a_12_nm_trench_with_a_1_nm_liner": {"resistance_by_the_grains'_length_Ohm_per_um": {"a third of the conductor's width": {"r²SCAN": 5840, "PBEsol": 4930, "LAK": 6530}, "the conductor's width": {"r²SCAN": 2580, "PBEsol": 2230, "LAK": 2870}, "three times the conductor's width": {"r²SCAN": 1490, "PBEsol": 1330, "LAK": 1650}, "endless": {"r²SCAN": 945, "PBEsol": 883, "LAK": 1050}}, "range_across_methods_at_the_usual_length_as_percent_of_their_mean": 25.0}, "in_a_12_nm_trench_with_calculated_walls": {"method": "DFT gave the Bloch states' reflections at one face under a thin layer, which a learned potential quenched and DFT relaxed, and from those the share of their drift that a thick film loses there (1 for a diffuse face). One minus that is taken as Fuchs' specularity on all four walls of every grain, whatever their orientations, and a loss over 1 is extrapolated. That is only a rough guide, above all where the conductor is narrower than its mean free path.", "lab_check": "This method missed its lab check. The main method differed from 14 measured rises in resistivity of thin single-crystal films, of 6 elemental metals, by a factor of 1.8 on average (all too low), with a guessed roughness or cover and the other face diffuse. In the one magnet it was over fourfold too low. It differed from 12 measured effects of covering or roughening a face by a factor of 2.0 on average, and on differences between one metal's covers did hardly better than predicting none. Nearly all of those measurements are from one laboratory. No compound has a firm check. Earlier calculations of scattering at faces missed too.", "walls": [{"face": "NiSi2(111), ending in Si that lies 0.78 Å above the next layer, of Ni, under a thin quenched layer of SiO2", "trench_has": "no liner", "r²SCAN": {"drift_lost": 0.71, "in_each_sample": [0.71, 0.7], "whole_line's_resistance_against_that_with_diffuse_walls_percent": -6}, "PBEsol": {"drift_lost": 0.71, "in_each_sample": [0.71, 0.7], "whole_line's_resistance_against_that_with_diffuse_walls_percent": -6}, "LAK": {"drift_lost": 0.72, "in_each_sample": [0.73, 0.71], "whole_line's_resistance_against_that_with_diffuse_walls_percent": -5}}, {"face": "NiSi2(111), ending in Si that lies 0.78 Å above the next layer, of Ni, under a thin quenched layer of TiN", "trench_has": "a 1 nm liner", "note": "That face's own record has a doubt.", "r²SCAN": {"drift_lost": 0.76, "in_each_sample": [0.73, 0.78], "whole_line's_resistance_against_that_with_diffuse_walls_percent": -5}, "PBEsol": {"drift_lost": 0.77, "in_each_sample": [0.74, 0.8], "whole_line's_resistance_against_that_with_diffuse_walls_percent": -5}, "LAK": {"drift_lost": 0.76, "in_each_sample": [0.74, 0.79], "whole_line's_resistance_against_that_with_diffuse_walls_percent": -4}}, {"face": "NiSi2(111), ending in Si that lies 0.78 Å above the next layer, of Ni, under a thin quenched layer of TaN", "trench_has": "a 1 nm liner", "r²SCAN": {"drift_lost": 0.79, "in_each_sample": [0.78, 0.81], "whole_line's_resistance_against_that_with_diffuse_walls_percent": -4}, "PBEsol": {"drift_lost": 0.81, "in_each_sample": [0.8, 0.82], "whole_line's_resistance_against_that_with_diffuse_walls_percent": -4}, "LAK": {"drift_lost": 0.8, "in_each_sample": [0.79, 0.82], "whole_line's_resistance_against_that_with_diffuse_walls_percent": -4}}]}, "against_copper": {"about": "Copper's line is calculated likewise, in the same trench and functional, from 24 boundaries. Where a ratio stays near 1, a small error moves the widths a long way. Copper's calculated boundaries resist several times less than measured polycrystals imply, and some other metals' came nearer, so a comparison may well favour copper. An equal error in two conductors wouldn't cancel.", "with no liner, against copper with a 2 nm liner, in trenches of 9 to 50 nm": {"resistance_over_copper's_in_r²SCAN_by_width": [null, null, 2.77, 3.38, 4.06, 4.79, 5.56, 6.21], "trench_widths_at_which_it_resists_less_nm": {"r²SCAN": "none", "PBEsol": "none", "LAK": "none"}, "those_in_r²SCAN_if_boundaries_resisted_three_times_as_much": {"in both": "none", "in copper alone": "none"}}, "with a 0.5 nm liner, against copper with a 2 nm liner, in trenches of 9 to 50 nm": {"resistance_over_copper's_in_r²SCAN_by_width": [null, null, 3.42, 4.02, 4.64, 5.27, 5.92, 6.43], "trench_widths_at_which_it_resists_less_nm": {"r²SCAN": "none", "PBEsol": "none", "LAK": "none"}, "those_in_r²SCAN_if_boundaries_resisted_three_times_as_much": {"in both": "none", "in copper alone": "none"}}, "with a 1 nm liner, against copper with a 2 nm liner, in trenches of 9 to 50 nm": {"resistance_over_copper's_in_r²SCAN_by_width": [null, null, 4.33, 4.86, 5.36, 5.84, 6.3, 6.66], "trench_widths_at_which_it_resists_less_nm": {"r²SCAN": "none", "PBEsol": "none", "LAK": "none"}, "those_in_r²SCAN_if_boundaries_resisted_three_times_as_much": {"in both": "none", "in copper alone": "none"}}, "with no liner, against copper with a 1 nm liner, in trenches of 7 to 50 nm": {"resistance_over_copper's_in_r²SCAN_by_width": [null, 4.18, 4.73, 5.11, 5.5, 5.91, 6.32, 6.66], "trench_widths_at_which_it_resists_less_nm": {"r²SCAN": "none", "PBEsol": "none", "LAK": "none"}, "those_in_r²SCAN_if_boundaries_resisted_three_times_as_much": {"in both": "none", "in copper alone": "none"}}, "with a 1 nm liner, against copper with a 1 nm liner, in trenches of 7 to 50 nm": {"resistance_over_copper's_in_r²SCAN_by_width": [null, 7.5, 7.41, 7.34, 7.28, 7.22, 7.17, 7.13], "trench_widths_at_which_it_resists_less_nm": {"r²SCAN": "none", "PBEsol": "none", "LAK": "none"}, "those_in_r²SCAN_if_boundaries_resisted_three_times_as_much": {"in both": "none", "in copper alone": "none"}}}, "conventional_cell_by_method": {"r²SCAN": {"a_A": 5.3861}, "PBEsol": {"a_A": 5.3899}, "LAK": {"a_A": 5.4215}}, "primitive_cell_in_r²SCAN": {"vectors_A": [[0.0, 2.693, 2.693], [2.693, 0.0, 2.693], [2.693, 2.693, 0.0]], "fractional_sites": [["Ni", 0.0, 0.0, 0.0], ["Si", 0.25, 0.25, 0.25], ["Si", 0.75, 0.75, 0.75]]}, "notes_on_the_results": {"doubts": ["At 5 of its 12 boundaries, in one method or more, a crystal's potential in the slab strays from its bulk's by over 0.15 eV somewhere, so the slab may be too short."]}, "run_times": ["r²SCAN relaxation of the crystal, with a search for lower electronic states, in the DFT code (3 atoms): 20 s on 16 vCPUs (AMD EPYC).", "PBEsol relaxation of the crystal, with a search for lower electronic states, in the DFT code (3 atoms): 10 s on 32 vCPUs (AMD EPYC).", "LAK relaxation of the crystal, with a search for lower electronic states, in the DFT code (3 atoms): 23 s on 32 vCPUs (AMD EPYC).", "r²SCAN phonons and phonon-limited resistivity, in the DFT code (3 atoms): 271 s on 32 vCPUs (AMD EPYC).", "PBEsol phonons and phonon-limited resistivity, in the DFT code (3 atoms): 171 s on 32 vCPUs (AMD EPYC).", "LAK phonons and phonon-limited resistivity, in the DFT code (3 atoms): 325 s on 32 vCPUs (AMD EPYC)."]}